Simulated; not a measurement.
{"formula": "MoP2O8", "space_group": "P2_12_12", "property": "orbital make-up of the electronic states", "method": {"name": "r²SCAN+rVV10, with Löwdin's projections of the states", "program": "our DFT code", "known_error": "In our tests on 61 crystals, our DFT code and VASP agreed within 0.05 eV on a centre and 1 point on a share nine times in ten, but another choice of orbitals often changes a share by 10 to 60% of itself, and typically moves a centre by 0.1 eV, or by 0.3 for an early metal's d and 0.7 for a metal's p."}, "notes": ["Our DFT code projects the states on free atoms' orbitals, made orthogonal by Löwdin's method, and our own script averages over energy, so counts and shares are approximate.", "A shell's centre is the mean energy of the middle 80% of its filled states, over all its element's atoms, and its marks are the means around their 10% and 90% points. Its count includes its share of the bonds, so a formally empty shell has one too.", "Energies are from the valence-band top, and states are counted down to −12 eV. A shell may have gaps between its marks, so its centre is a mean and needn't be a level. Weight in a distant band can pull a mark far out, and the centre too.", "The shares of the highest filled and the lowest empty state are means over any states that are degenerate with them. Those within 0.3 eV can differ, since a flatter band nearby can outweigh that state.", "The rest of the states lies in shells that aren't named, such as most elements' outer s, or in no orbital, as between the atoms. Most metals' empty p shells aren't projected on, so their neighbours' counts and shares take in part of that weight.", "The remaining notes are on the crystal's structure and ground state.", "In a wide-gap oxide of Ti, V, Nb, Ta, Mo or W, the gap in r²SCAN+rVV10 is typically 0 to 15% below the measured edge of absorption, by our tests."], "caution": "Some of these results are doubtful; see the notes after them.", "structure": {"cell": {"a": 4.89, "b": 7.315, "c": 7.616}, "sites": [["Mo", "2a", 0, 0, 0.2112], ["P", "4c", 0.2434, 0.8875, 0.6406], ["O", "2a", 0, 0, 0.7256], ["O", "2b", 0, 0.5, 0.2941], ["O", "4c", 0.2144, 0.8886, 0.0766], ["O", "4c", 0.2214, 0.8792, 0.4466], ["O", "4c", 0.2515, 0.2079, 0.2644]], "relaxed_in": "r²SCAN+rVV10", "starting_structure": "a calculated one from the Alexandria database"}, "values": {"filled_shells": {"Mo 4d": {"electrons_per_atom": 3.4, "centre_eV": -3.4, "lower_mark_eV": -6.1, "upper_mark_eV": -1.6}, "P 3p": {"electrons_per_atom": 1.1, "centre_eV": -6.19, "lower_mark_eV": -10.3, "upper_mark_eV": -2.2}, "O 2p": {"electrons_per_atom": 4.8, "centre_eV": -2.91, "lower_mark_eV": -7.0, "upper_mark_eV": -0.6}}, "shares_within_0.3_eV_of_the_valence_band_top_percent": {"O 2p": 98, "the rest": 2}, "shares_within_0.3_eV_of_the_conduction_band_bottom_percent": {"Mo 4d": 60, "O 2p": 33, "P 3p": 2, "the rest": 5}, "shares_of_the_highest_filled_state_percent": {"O 2p": 98, "the rest": 1}, "shares_of_the_lowest_empty_state_percent": {"Mo 4d": 61, "O 2p": 30, "P 3p": 3, "the rest": 6}}, "ground_state": {"method": "r²SCAN+rVV10", "program": "our DFT code", "energy_above_hull_meV_per_atom": 0, "magnetic_order": "none"}, "notes_on_the_results": {"notes": ["What a shell has below the lowest energy that is counted, as in the 2s bands of N, O and F, is left out, so its count can be short. That limit may run through a band here, so the marks and centres of P 3p may depend on it."]}, "run_times": {"this_property": ["Our DFT code, r²SCAN+rVV10 single point with density of states (22 atoms, 80 k-points, 768-point k-mesh for the density of states): 49 s on 16 vCPUs (AMD EPYC)."]}}